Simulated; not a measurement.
{"formula": "GdCuPb", "space_group": "P6_3mc", "property": "band gap", "method": {"name": "HSE06, without phonons or spin–orbit coupling", "program": "dft", "known_error": "In our tests HSE06 closed several narrow gaps, of up to 0.3 eV, and an optical one of 0.75 eV. A zero can also be false where the real crystal has a lower symmetry."}, "notes": ["The remaining notes are on the crystal's structure and ground state.", "r²SCAN can choose the wrong magnetic order in a metal."], "caution": "The crystal's structure or ground state is in some doubt; see the notes after the results.", "values": {"band_gap_eV": 0.0}, "structure": {"cell": {"a": 4.608, "c": 7.45}, "sites": [["Gd", "2a", 0, 0, 0], ["Cu", "2b", "1/3", "2/3", 0.1755], ["Pb", "2b", "1/3", "2/3", 0.7694]], "relaxed_in": "r²SCAN", "starting_structure": "a calculated one from the Open Quantum Materials Database"}, "ground_state": {"method": "r²SCAN", "program": "dft", "energy_above_hull_meV_per_atom": 19, "band_gap_eV": 0.0, "band_gap_with_spin_orbit_eV": 0.0, "magnetic_order": "antiferromagnetic"}, "notes_on_the_results": {"notes": ["The remaining notes are on the crystal's structure and ground state.", "The crystal lies 19 meV per atom above another structure of this formula, one built by analogy with a form of GdAuPb, in space group F-43m.", "A non-collinear magnetic order, of which none was calculated, is likely to be lower."]}, "run_times": {"this_property": ["HSE06 single point with band energies, 2 runs (12 atoms, 54 k-points, bands at 4 k-points, spin-polarised): 5.5 to 6.9 min each on 16 vCPUs (AMD EPYC).", "PBEsol+U single point, 2 runs (12 atoms, 8 k-points, spin-polarised): 9 to 11 s each on 4 vCPUs (AMD EPYC).", "PBEsol+U search for the lowest filling of the orbitals (12 atoms, 8 k-points, spin-polarised, light settings): 46 s on 4 vCPUs (AMD EPYC).", "Together these used 3.4 vCPU-hours."]}}